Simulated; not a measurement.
{"formula": "ZrCu4Al", "space_group": "P6/mmm", "property": "orbital make-up of the electronic states", "method": {"name": "r²SCAN, with Löwdin's projections of the states", "program": "our DFT code", "known_error": "In our tests on 61 crystals, our DFT code and VASP agreed within 0.05 eV on a centre and 1 point on a share nine times in ten, but another choice of orbitals often changes a share by 10 to 60% of itself, and typically moves a centre by 0.1 eV, or by 0.3 for an early metal's d and 0.7 for a metal's p."}, "notes": ["Our DFT code projects the states on free atoms' orbitals, made orthogonal by Löwdin's method, and our own script averages over energy, so counts and shares are approximate.", "A shell's centre is the mean energy of the middle 80% of its filled states, over all its element's atoms, and its marks are the means around their 10% and 90% points. Its count includes its share of the bonds, so a formally empty shell has one too.", "Energies are from the Fermi level, and states are counted down to −12 eV, or −17 for Zr 4d and Al 3p. A shell may have gaps between its marks, so its centre is a mean and needn't be a level. Weight in a distant band can pull a mark far out, and the centre too.", "Densities of states are of both spins, and are converged to about 5%, except beside narrow peaks and in dips. Those at the Fermi level are averaged over about 0.1 eV, so beside a steep edge they take in its tail.", "The rest of the states lies in shells that aren't named, such as most elements' outer s, or in no orbital, as between the atoms. Most metals' empty p shells aren't projected on, so their neighbours' counts and shares take in part of that weight."], "structure": {"cell": {"a": 4.13, "c": 5.751}, "sites": [["Zr", "1a", 0, 0, 0], ["Cu", "4h", "1/3", "2/3", 0.2768], ["Al", "1b", 0, 0, 0.5]], "relaxed_in": "r²SCAN", "starting_structure": "a calculated one from the Alexandria database"}, "values": {"filled_shells": {"Zr 4d": {"electrons_per_atom": 3.2, "centre_eV": -2.25, "lower_mark_eV": -5.0, "upper_mark_eV": -0.2}, "Cu 3d": {"electrons_per_atom": 9.7, "centre_eV": -3.28, "lower_mark_eV": -4.4, "upper_mark_eV": -2.1}, "Al 3p": {"electrons_per_atom": 2.8, "centre_eV": -3.43, "lower_mark_eV": -6.7, "upper_mark_eV": -0.4}}, "states_at_the_fermi_level_per_eV_per_atom": 0.62, "mean_states_per_eV_per_atom_in_ranges_from_the_fermi_level": {"−1.5 to 0 eV": 0.53, "−0.3 to 0 eV": 0.6, "0 to 0.3 eV": 0.51, "0 to 1.5 eV": 0.42}, "shares_at_the_fermi_level_percent": {"Zr 4d": 48, "Cu 3d": 20, "Al 3p": 16, "the rest": 17}, "states_at_the_fermi_level_per_eV_per_atom_of_its_element": {"Zr 4d": 1.78, "Cu 3d": 0.18, "Al 3p": 0.58}}, "ground_state": {"method": "r²SCAN", "program": "our DFT code", "energy_above_hull_meV_per_atom": 113, "magnetic_order": "none"}, "notes_on_the_results": {"notes": ["Within 1.5 eV of the Fermi level the density of states, per eV and atom and averaged over about 0.1 eV, is highest (0.68) at −1.45 eV. Within 1.5 eV of the Fermi level it is lowest (0.35) at +0.50 eV."]}, "run_times": {"this_property": ["Our DFT code, r²SCAN single point with density of states (6 atoms, 600 k-points, 3,888-point k-mesh for the density of states): 28 s on 4 vCPUs (Intel Xeon)."]}}